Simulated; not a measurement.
{"formula": "Ba2B10O17", "space_group": "P-1", "property": "relaxed structure and ground state", "method": {"name": "BEEF-vdW", "program": "VASP 6.6.1", "in_general": "The crystal is relaxed with density functional theory in VASP, a plane-wave PAW code, using BEEF-vdW, a nonlocal van der Waals functional that was trained on molecules, solids and surfaces, with spin. DFT starts from a learned potential's guess (PET-MAD or PET-OMat) where that lies near the starting structure, and from the starting structure too where the guess goes far. A few collinear magnetic orders are tried wherever a moment survives, and the relaxation keeps the starting symmetry unless such an order lowers it. All this is at 0 K, for perfectly ordered crystals, without zero-point energy, spin–orbit coupling or a Hubbard U. VASP gives the energies, forces and stresses, and our own optimiser moves the atoms and the cell, with the stress corrected for the finite cutoff."}, "values": {"volume_Å3_per_atom": 11.27, "density_g_per_cm3": 3.33, "formation_energy_eV_per_atom": -2.573, "band_gap_eV": 5.89, "least_direct_gap_eV": 5.96, "magnetic_order": "none"}, "structure": {"cell": {"a": 6.812, "b": 10.154, "c": 10.253, "alpha": 75.7, "beta": 82.57, "gamma": 72.26}, "sites": [["Ba", "2i", 0.2319, 0.4795, 0.2089], ["Ba", "2i", 0.2453, 0.0209, 0.279], ["B", "2i", 0.0149, 0.767, 0.476], ["B", "2i", 0.1369, 0.2502, 0.9803], ["B", "2i", 0.2173, 0.7093, 0.8835], ["B", "2i", 0.2368, 0.5028, 0.5326], ["B", "2i", 0.2456, 0.1089, 0.6966], ["B", "2i", 0.2736, 0.9927, 0.951], ["B", "2i", 0.2734, 0.7971, 0.6291], ["B", "2i", 0.3029, 0.3878, 0.7842], ["B", "2i", 0.3555, 0.2444, 0.4769], ["B", "2i", 0.5047, 0.7312, 0.0086], ["O", "2i", 0.0496, 0.137, 0.6596], ["O", "2i", 0.073, 0.6693, 0.9775], ["O", "2i", 0.1426, 0.0985, 0.008], ["O", "2i", 0.1241, 0.6241, 0.4516], ["O", "2i", 0.1596, 0.3149, 0.8341], ["O", "2i", 0.1579, 0.776, 0.7531], ["O", "2i", 0.1672, 0.2309, 0.4295], ["O", "2i", 0.1659, 0.8286, 0.5159], ["O", "2i", 0.2559, 0.4943, 0.668], ["O", "2i", 0.2927, 0.2645, 0.0563], ["O", "2i", 0.321, 0.011, 0.8136], ["O", "2i", 0.3667, 0.8678, 0.0361], ["O", "2i", 0.3383, 0.395, 0.4696], ["O", "2i", 0.3963, 0.1578, 0.6141], ["O", "2i", 0.4165, 0.6735, 0.9182], ["O", "2i", 0.4739, 0.7989, 0.6244], ["O", "2i", 0.4707, 0.3704, 0.8533]], "relaxed_in": "BEEF-vdW", "starting_structure": "a measured one from the Crystallography Open Database", "before_relaxation": {"space_group": "P-1", "cell": {"a": 6.713, "b": 9.87, "c": 10, "alpha": 76.86, "beta": 83.2, "gamma": 73.33}, "sites": [["Ba", "2i", 0.2269, 0.4766, 0.2026], ["Ba", "2i", 0.2517, 0.0198, 0.2783], ["B", "2i", 0.0182, 0.7677, 0.4733], ["B", "2i", 0.1418, 0.2532, 0.9828], ["B", "2i", 0.2059, 0.7041, 0.8825], ["B", "2i", 0.2378, 0.5043, 0.5288], ["B", "2i", 0.2439, 0.1106, 0.6989], ["B", "2i", 0.2587, 0.995, 0.9553], ["B", "2i", 0.2772, 0.8027, 0.6299], ["B", "2i", 0.3035, 0.3872, 0.7813], ["B", "2i", 0.3543, 0.2433, 0.4757], ["B", "2i", 0.487, 0.7331, 0.0173], ["O", "2i", 0.0475, 0.135, 0.6623], ["O", "2i", 0.0517, 0.6559, 0.9628], ["O", "2i", 0.123, 0.1037, 0.0101], ["O", "2i", 0.1233, 0.6236, 0.4456], ["O", "2i", 0.1565, 0.3162, 0.8349], ["O", "2i", 0.157, 0.7825, 0.7529], ["O", "2i", 0.1627, 0.2303, 0.429], ["O", "2i", 0.1735, 0.8308, 0.5133], ["O", "2i", 0.248, 0.4976, 0.6664], ["O", "2i", 0.3154, 0.2558, 0.0539], ["O", "2i", 0.3202, 0.0135, 0.8183], ["O", "2i", 0.3457, 0.8702, 0.0435], ["O", "2i", 0.3471, 0.3961, 0.4653], ["O", "2i", 0.3942, 0.1611, 0.6153], ["O", "2i", 0.3974, 0.6653, 0.9311], ["O", "2i", 0.4782, 0.8061, 0.6269], ["O", "2i", 0.4793, 0.3664, 0.8446]]}}, "measured": ["Measured at an unlisted temperature: a = 6.713 Å, b = 9.870 Å, c = 10.000 Å, α = 76.86°, β = 83.20° and γ = 73.33° (Liu et al., Dalton Transactions, 2014; COD 7031260). The relaxed volume is 5.9% larger. In the measured cell, the relaxed fractional coordinates put every atom within 0.29 Å of its measured place."], "notes_on_the_results": {"notes": ["Relaxed Ba₂B₁₀O₁₇: space group P-1, 58 atoms in the primitive cell, 11.27 Å³ per atom, 3.33 g/cm³", "Neighbours: Ba1 has 10 O at 2.72 to 3.35 Å [1 more O at 3.46 Å]. Ba2 has 11 O at 2.73 to 3.47 Å [2 more O at 3.84 to 3.92 Å]. B1, B2, B9 and B10 have 4 O at 1.45 to 1.53 Å. B3, B4, B5, B6, B7 and B8 have 3 O at 1.36 to 1.41 Å. O1, O2, O3, O4, O5, O6, O8, O11, O15 and O17 have 2 B at 1.36 to 1.53 Å (118 to 137° apart) and 1 Ba at 2.77 to 3.09 Å. O7 and O10 have 2 B at 1.45 to 1.48 Å (119 to 120° apart) and 2 Ba at 2.82 to 3.05 Å. O9 and O12 have 2 B at 1.37 to 1.49 Å (131 to 137° apart) and 1 Ba at 3.15 to 3.35 Å. O13 and O14 have 2 B at 1.37 to 1.48 Å (122 to 141° apart) and 1 Ba at 2.72 to 2.73 Å. O16 has 2 B at 1.37 and 1.49 Å (128° apart) and 2 Ba at 3.16 and 3.39 Å. The shortest Ba–B distance is 3.18 Å.", "Formation energy: −2.573 eV per atom, from bcc Ba (space group Im-3m), α-rhombohedral B (space group R-3m) and O₂ molecules.", "Magnetism: no moments survive from a start with parallel spins.", "Band gap (BEEF-vdW): 5.89 eV, indirect, from the zone-boundary point k = (0.5, 0, 0) to Γ. The least direct gap is 5.96 eV, at Γ. Here k is in the reciprocal axes of the conventional cell."]}, "run_times": {"this_calculation": ["The learned potential PET-MAD, first guess at the structure, which DFT may not use (58 atoms): 33 s on 4 vCPUs (AMD EPYC).", "VASP, BEEF-vdW single point, 2 runs (58 atoms): 4.8 min (12 k-points, spin-polarised, light settings) and 12 min (40 k-points) on 32 vCPUs (AMD EPYC).", "The learned potential PET-OMat, finite-difference Hessian to precondition DFT's relaxation (58 atoms): 28 s on 4 vCPUs (Intel Xeon).", "VASP, BEEF-vdW relaxation (58 atoms, 12 k-points, 7 steps): 26 min on 32 vCPUs (Intel Xeon).", "VASP, BEEF-vdW single point with band energies (58 atoms, 18 k-points, bands at 124 k-points): 25 min on 32 vCPUs (Intel Xeon).", "Together these used 36 vCPU-hours."]}}